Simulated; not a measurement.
{"formula": "Cu2MoS4", "space_group": "P-42m", "property": "point defect", "of": {"defect": "S vacancy"}, "method": {"name": "HSE06 supercell at one k-point, with the atoms held where r²SCAN+rVV10 left them after a search in PBEsol, and corrected for its size", "program": "VASP 6.6.1, with our DFT code for the band gap and the permittivities, and pydefect 0.10.1 for the correction", "known_error": "Seven anion vacancies' levels were 0.5 eV from measured ones on average."}, "notes": ["Charges from +2 to −2 were calculated, in a supercell of 56 atoms whose images lie 10.7 Å apart. There, at one mean-value k-point, away from Γ, VASP relaxed ten defect structures with PBEsol, and then, with r²SCAN+rVV10, the best at each charge that the defect held. A relaxation stops, often at its first step in the second functional, once it is predicted to gain under 4 meV more in the first or 8 meV in the second, and that gain is counted. One that runs out of steps may have up to 50 meV left. The size correction (after Kumagai and Oba) uses a static permittivity of 5.0 to 7.7 by axis.", "The remaining notes are on the crystal's structure and ground state.", "r²SCAN+rVV10 puts Cu's and Ag's filled d levels too high, so such a compound's gap is typically 0.6 to 1.1 eV too narrow, and can close."], "structure": {"cell": {"a": 5.36, "c": 5.166}, "sites": [["Cu", "2e", 0.5, 0, 0], ["Mo", "1a", 0, 0, 0], ["S", "4n", 0.2404, 0.2404, 0.2494]], "relaxed_in": "r²SCAN+rVV10", "starting_structure": "a calculated one from the Alexandria database"}, "values": {"host_band_gap_eV": 1.83, "stable_charges": [1, 0], "transition_levels": [{"charges": "+1/0", "above_valence_band_eV": 0.31, "below_conduction_band_eV": 1.52}]}, "ground_state": {"method": "r²SCAN+rVV10", "program": "our DFT code", "energy_above_hull_meV_per_atom": 75, "magnetic_order": "none"}, "notes_on_the_results": {"notes": ["VASP then ran HSE06 on three of the defect's structures and on the perfect cell, with the atoms held. Those are the states that were stable in r²SCAN or might become so, and the hybrid hasn't tested any other charge. The valence-band top is the perfect cell's highest level, moved by r²SCAN's step from its k-point to the true top, and the gap of 1.8 eV is HSE06's by our DFT code.", "As the Fermi level rises through the gap, the defect's charge goes from +1 to 0. (+1/0) lies 0.31 eV above the valence-band top and 1.52 eV below the conduction-band bottom. No negative state was found to be stable in the gap (though the crossing (0/−1) lies only 0.31 eV inside the conduction band).", "Counting from the valence-band top, the study from r²SCAN+rVV10's energies, in the same gap, has (+1/0) at 0.45 eV.", "At a charge of +1, with one unpaired electron and 84% of the atoms' spin on one Mo, its nearest Mo (at first 2.23 Å away) moves about 0.05 Å outwards, and its 2 nearest Cu (at first 2.29 Å away) move about 0.4 Å outwards. At a charge of 0, its nearest Mo (at first 2.23 Å away) moves about 0.25 Å outwards, and its 2 nearest Cu (at first 2.29 Å away) move about 0.05 Å outwards.", "The remaining notes are on the crystal's structure and ground state.", "Another structure of this formula, one built by analogy with a form of Cu₂WS₄, in space group I-42m, lies 7 meV per atom below the crystal."]}, "run_times": {"this_property": ["Our DFT code, r²SCAN single point, 2 runs (7 atoms): 6 s (54 k-points) and 12 s (250 k-points) on 4 vCPUs (AMD EPYC).", "Our DFT code, r²SCAN single point with band energies, 2 runs (7 atoms, 54 k-points): 8 s (bands at 62 k-points) and 10 s (bands at 24 k-points) on 4 vCPUs (AMD EPYC).", "Our DFT code, HSE06 single point with band energies (7 atoms, 108 k-points, bands at 7 k-points): 61 s on 16 vCPUs (AMD EPYC).", "Our DFT code, r²SCAN single point with band energies (7 atoms, 128 k-points, bands at 4 k-points): 7 s on 4 vCPUs (Intel Xeon).", "Our DFT code, r²SCAN DFPT Γ-point phonons, permittivity and Born charges with their ground state (7 atoms, 96 k-points, further k-points of its own for the field's response): 15 s on 16 vCPUs (AMD EPYC).", "pydefect, finite-size charge corrections, 13 runs: 2 to 4 s each on 4 vCPUs, summing to 33 s.", "Its runs, timed or not, include those on the perfect crystal, and the semilocal search for the defect's structures."]}}